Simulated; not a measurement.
{"material": "amorphous SiO₂/largely crystalline HfO₂ with an oxide layer of 50% Sm and 50% Te", "family": "dipole layers between amorphous silica and largely crystalline hafnia", "design": {"dopant": "Sm", "codopant": "Te", "share": 50}, "added_cations_1e14_per_cm2": {"Sm": 3.63, "Te": 3.63}, "method": "Learned potentials made this structure. NEP89 quenched the two films, and PET-MAD relaxed them, and then, with every mass set to 25 u, melted the middle of the stack at 5000 K, held it at 3200 K for 4.5 ps, cooled it to 1400 K in 9 ps and then to 100 K, and relaxed it. r²SCAN in our DFT code at 500 eV (PAW, Γ point, dipole correction) then relaxed it for up to 12 steps, towards 0.12 eV/Å. Atoms tagged 0 stayed where the potentials put them, and those tagged 2 moved as one body. The undoped stacks' and crystalline oxides' values were calculated beforehand in our DFT code, with the same PAW files. A threshold shift is the vacuum step of a blank, which is the same stack with a layer of HfO₂, less this stack's. The learned potential is poor for open 4f shells, so it melted Y in place of Sm, and only the DFT relaxation tells the two apart. There Sm is trivalent, with its 4f electrons held in the core, so their levels are left out of the gap.", "check_against_measurements": "This method missed its check: for six elements, differences between mean shifts were 0.32 V off, where 0.25 was allowed and predicting no change gives 0.44. That supports a large change's direction, and not its size. The other quantities are unchecked. No measured shift was compared for Sm. No measured shift was compared for Te.", "limits": "There is no silicon channel, gate metal or fixed charge, and the layer was put at the interface by hand. The potentials have no explicit long-range electrostatics. PET-MAD's energies favour large dipoles more than r²SCAN's do, so it probably exaggerates differences between layers. The slab's free faces can set its gap. The melt's height is fixed by an assumed volume for each oxide, which the added thickness mostly repeats.", "note": "This is one small glass. Its step scatters from glass to glass by 0.6 to 1.2 V, depending on the layer, so only the mean of many is a prediction. A state's shares are as our DFT code divides it among the atoms, and another division would give other shares.", "caution": "Some of these results are doubtful; see the notes after them.", "zero_of_the_shifts": "The blank only adds HfO₂ to HfO₂, which should shift nothing, yet its vacuum step lies 0.26 ± 0.05 V from that of the stack with no layer, for an unknown cause. So the zero of these shifts is unsure by about that much, and those from the blank were mostly more negative than the measured ones.", "threshold_shift_of_all_cells_V": {"mean": -0.492, "standard_error": 0.078, "cells": 128, "mean_from_the_stack_with_no_layer": -0.228}, "r2SCAN": {"vacuum_step_hafnia_less_silica_eV": -1.613, "slab_gap_eV": 2.935, "highest_filled_state_shares": {"O": 0.94, "Si": 0.04, "Hf": 0.0, "Te": 0.01, "Sm": 0.01}, "lowest_empty_state_shares": {"O": 0.41, "Si": 0.01, "Hf": 0.02, "Te": 0.56, "Sm": 0.0}, "threshold_shift_V": 0.231, "largest_force_left_eV_per_angstrom": 1.441, "dopants": {"Sm": {"effective_coordination_number": 5.73, "oxygen_bond_angstrom": 2.35, "share_of_its_oxygens_on_Si": 0.33, "share_of_its_oxygens_on_Hf": 0.62}, "Te": {"effective_coordination_number": 3.04, "oxygen_bond_angstrom": 1.901, "share_of_its_oxygens_on_Si": 0.33, "share_of_its_oxygens_on_Hf": 0.42}}, "Si_O_Si_bridges": 41, "oxygens_on_one_Si": 14, "O_O_bonds": 0}, "structure_from_the_learned_potentials": {"cell_angstrom": [10.5, 10.5, 30.0], "elements": "O O O O O O O O Si O Si O O O Si O Si O O Si O Si O O Si Si Si O O O Si O O O Si O Si O O O Si O O O O O O O O Si Si Si Si O Si O O O O Si O O Si O Si O Si O O O Si Si Hf O O Hf Hf O O O O Hf O O O O O Hf O Hf O O O O Hf O O Hf O Hf O Hf O O O O O O Hf O O O O Hf Hf Hf O Hf O O Hf O O O Hf O Hf O O O Hf Hf O O Hf O Hf O O O Hf O Hf O Te O O O O O O O O O Te O Sm O O Sm O Te Te Sm O Sm", "tags": "0010101011011011001010000001111001010101011010001010001011110011101010112121222212122121111211212112121222112222121121221121221221221121111212111111111111111111111111", "positions_angstrom": [[5.346, 7.885, 5.65], [6.791, 5.822, 6.051], [6.734, 8.673, 9.624], [0.037, 2.566, 6.866], [6.393, 4.16, 12.744], [3.437, 4.273, 8.285], [2.316, 5.2, 15.878], [1.665, 0.792, 5.898], [2.944, 9.696, 17.555], [7.671, 1.463, 12.983], [1.586, 2.216, 6.66], [7.28, 4.873, 10.16], [0.739, 9.166, 11.019], [2.336, 8.826, 7.396], [7.449, 10.168, 9.499], [1.695, 3.462, 10.034], [7.77, 0.373, 6.499], [4.191, 5.452, 6.026], [1.657, 2.378, 15.494], [1.474, 7.513, 7.873], [3.511, 10.394, 11.989], [8.383, 5.905, 6.32], [7.542, 0.557, 8.094], [5.347, 9.317, 7.846], [9.937, 8.491, 6.11], [5.214, 8.133, 8.961], [2.143, 9.734, 6.035], [0.25, 3.847, 12.126], [7.36, 8.142, 16.11], [4.09, 8.219, 10.009], [10.176, 10.348, 11.155], [5.153, 6.782, 8.046], [8.458, 3.424, 8.185], [2.39, 2.266, 12.255], [2.932, 2.97, 9.1], [4.214, 8.83, 18.15], [5.375, 6.476, 6.449], [6.205, 9.835, 12.823], [8.534, 5.994, 7.945], [2.602, 7.604, 12.093], [9.028, 3.075, 6.687], [6.662, 0.664, 10.535], [9.849, 4.912, 9.948], [8.937, 9.77, 6.2], [5.176, 1.806, 12.297], [9.098, 7.178, 5.573], [3.725, 9.862, 5.594], [1.899, 6.135, 7.093], [8.959, 10.075, 10.128], [8.52, 4.809, 9.056], [6.452, 0.752, 12.115], [2.922, 4.879, 6.854], [5.168, 9.394, 6.218], [10.449, 7.977, 7.564], [8.884, 0.712, 13.822], [0.84, 8.941, 5.331], [6.187, 6.614, 11.954], [0.282, 1.362, 10.917], [9.717, 10.364, 12.73], [1.091, 2.704, 11.318], [6.382, 10.398, 5.785], [2.355, 1.893, 8.046], [1.41, 7.662, 11.046], [3.863, 2.075, 10.108], [0.078, 2.064, 16.016], [8.192, 1.866, 5.991], [3.702, 1.441, 11.617], [2.261, 3.598, 6.062], [1.591, 7.243, 9.469], [8.988, 4.465, 5.836], [10.03, 5.217, 11.523], [7.072, 5.329, 11.746], [3.918, 2.445, 24.244], [4.203, 8.517, 14.249], [2.629, 4.198, 24.614], [8.198, 5.726, 20.54], [1.253, 4.197, 23.144], [0.131, 9.448, 22.847], [7.91, 5.941, 22.653], [7.905, 9.442, 22.653], [2.388, 9.276, 16.114], [3.915, 9.445, 24.244], [8.621, 5.41, 12.306], [5.384, 5.946, 22.846], [5.069, 7.696, 24.665], [6.671, 4.324, 21.053], [2.657, 9.446, 22.661], [6.968, 5.167, 17.301], [7.195, 6.434, 18.884], [2.821, 9.494, 20.629], [7.087, 0.611, 20.995], [7.875, 7.694, 24.605], [5.782, 2.237, 19.296], [9.88, 5.751, 19.003], [1.252, 7.698, 23.146], [1.37, 7.756, 20.903], [2.624, 0.696, 24.616], [5.351, 0.477, 18.604], [4.006, 7.897, 20.689], [3.921, 5.945, 24.242], [9.53, 9.568, 19.237], [6.504, 4.197, 23.139], [4.352, 5.698, 19.589], [10.315, 7.698, 24.669], [5.071, 4.196, 24.666], [2.627, 7.698, 24.617], [6.712, 9.322, 18.951], [9.834, 8.06, 17.133], [9.163, 9.445, 24.237], [2.66, 5.949, 22.66], [0.133, 2.448, 22.848], [5.379, 9.448, 22.849], [1.952, 4.329, 20.914], [9.165, 2.447, 24.237], [3.393, 5.427, 17.625], [0.35, 0.706, 19.151], [5.067, 0.697, 24.668], [9.964, 3.719, 18.796], [7.874, 0.698, 24.602], [10.314, 0.697, 24.666], [0.124, 7.593, 19.152], [6.159, 4.315, 15.64], [7.876, 4.199, 24.614], [6.653, 7.677, 21.006], [6.496, 0.698, 23.136], [7.907, 2.455, 22.654], [7.933, 9.237, 20.588], [0.136, 5.949, 22.853], [10.318, 4.195, 24.668], [9.105, 1.711, 19.284], [1.25, 0.697, 23.144], [9.165, 5.945, 24.24], [4.191, 0.592, 14.803], [1.935, 6.47, 18.671], [6.499, 7.697, 23.136], [1.724, 9.48, 18.707], [5.432, 7.454, 19.229], [1.306, 0.484, 20.923], [6.422, 0.417, 16.87], [2.659, 2.444, 22.662], [2.718, 6.141, 20.598], [5.381, 2.448, 22.848], [7.489, 2.579, 20.378], [5.205, 6.276, 17.321], [8.997, 7.369, 15.571], [1.121, 2.524, 19.015], [3.936, 3.803, 14.083], [10.44, 0.738, 16.979], [9.221, 7.55, 20.65], [4.055, 0.449, 20.31], [8.294, 10.236, 14.956], [9.193, 3.95, 20.693], [0.339, 6.578, 11.697], [7.831, 3.854, 18.495], [5.771, 3.174, 14.219], [8.557, 5.68, 16.184], [4.687, 8.182, 12.014], [10.073, 3.361, 16.791], [3.509, 0.698, 17.72], [5.994, 9.714, 15.036], [9.777, 1.829, 14.598], [2.09, 3.98, 14.506], [2.882, 9.883, 14.236], [8.386, 10.056, 17.257], [3.48, 3.641, 18.135], [3.142, 2.658, 20.026]]}, "structure_after_r2SCAN": {"cell_angstrom": [10.5, 10.5, 30.0], "elements": "O O O O O O O O Si O Si O O O Si O Si O O Si O Si O O Si Si Si O O O Si O O O Si O Si O O O Si O O O O O O O O Si Si Si Si O Si O O O O Si O O Si O Si O Si O O O Si Si Hf O O Hf Hf O O O O Hf O O O O O Hf O Hf O O O O Hf O O Hf O Hf O Hf O O O O O O Hf O O O O Hf Hf Hf O Hf O O Hf O O O Hf O Hf O O O Hf Hf O O Hf O Hf O O O Hf O Hf O Te O O O O O O O O O Te O Sm O O Sm O Te Te Sm O Sm", "tags": "0010101011011011001010000001111001010101011010001010001011110011101010112121222212122121111211212112121222112222121121221121221221221121111212111111111111111111111111", "positions_angstrom": [[5.346, 7.885, 5.65], [6.791, 5.822, 6.051], [6.723, 8.71, 9.641], [0.037, 2.566, 6.866], [6.33, 4.266, 12.573], [3.437, 4.273, 8.285], [2.253, 6.18, 15.527], [1.665, 0.792, 5.898], [2.785, 10.694, 17.249], [7.708, 1.723, 12.877], [1.586, 2.216, 6.66], [7.275, 4.951, 10.115], [0.726, 9.148, 11.111], [2.336, 8.826, 7.396], [7.453, 10.198, 9.516], [1.686, 3.458, 10.015], [7.77, 0.373, 6.499], [4.191, 5.452, 6.026], [1.613, 3.392, 15.027], [1.474, 7.513, 7.873], [3.522, 10.506, 11.923], [8.383, 5.905, 6.32], [7.542, 0.557, 8.094], [5.347, 9.317, 7.846], [9.937, 8.491, 6.11], [5.214, 8.133, 8.961], [2.143, 9.734, 6.035], [0.259, 3.844, 12.112], [7.298, 8.421, 15.774], [4.1, 8.246, 10.021], [10.178, 10.358, 11.169], [5.153, 6.782, 8.046], [8.458, 3.424, 8.185], [2.44, 2.363, 12.244], [2.932, 2.97, 9.1], [4.221, 9.941, 17.673], [5.375, 6.476, 6.449], [6.204, 10.07, 12.951], [8.534, 5.994, 7.945], [2.622, 7.523, 12.084], [9.028, 3.075, 6.687], [6.682, 0.691, 10.565], [9.858, 4.909, 9.93], [8.937, 9.77, 6.2], [5.183, 1.96, 12.297], [9.098, 7.178, 5.573], [3.725, 9.862, 5.594], [1.899, 6.135, 7.093], [8.978, 10.089, 10.123], [8.52, 4.809, 9.056], [6.461, 0.939, 12.137], [2.922, 4.879, 6.854], [5.168, 9.394, 6.218], [10.449, 7.977, 7.564], [8.915, 0.999, 13.702], [0.84, 8.941, 5.331], [6.354, 6.786, 11.938], [0.333, 1.349, 10.946], [9.65, 10.438, 12.726], [1.125, 2.71, 11.321], [6.382, 10.398, 5.785], [2.355, 1.893, 8.046], [1.409, 7.645, 11.058], [3.915, 2.136, 10.082], [0.142, 2.86, 15.593], [8.192, 1.866, 5.991], [3.749, 1.566, 11.606], [2.261, 3.598, 6.062], [1.575, 7.266, 9.474], [8.988, 4.465, 5.836], [10.038, 5.199, 11.501], [7.113, 5.433, 11.682], [3.892, 3.603, 23.958], [3.934, 8.83, 14.259], [2.603, 5.356, 24.328], [8.146, 6.813, 20.214], [1.227, 5.354, 22.858], [0.104, 10.605, 22.561], [7.884, 7.098, 22.367], [7.879, 10.6, 22.366], [2.085, 9.994, 15.977], [3.889, 10.603, 23.958], [8.637, 5.386, 12.276], [5.358, 7.104, 22.56], [5.043, 8.853, 24.379], [6.623, 5.429, 20.739], [2.631, 10.603, 22.375], [6.888, 6.407, 16.814], [7.075, 7.478, 18.587], [2.744, 10.636, 20.379], [7.076, 1.775, 20.708], [7.849, 8.852, 24.319], [5.688, 3.295, 18.885], [9.803, 6.866, 18.737], [1.226, 8.856, 22.86], [1.316, 8.887, 20.664], [2.598, 1.853, 24.329], [5.182, 1.559, 18.201], [3.927, 9.043, 20.313], [3.894, 7.103, 23.956], [9.521, 10.752, 19.12], [6.478, 5.354, 22.853], [4.262, 6.822, 19.259], [10.289, 8.856, 24.383], [5.045, 5.353, 24.38], [2.601, 8.856, 24.331], [6.653, 10.474, 18.633], [9.652, 9.222, 17.059], [9.137, 10.603, 23.95], [2.634, 7.107, 22.374], [0.107, 3.605, 22.562], [5.353, 10.605, 22.563], [1.87, 5.487, 20.691], [9.139, 3.604, 23.951], [3.278, 6.552, 17.299], [0.286, 1.911, 18.836], [5.04, 1.854, 24.382], [9.681, 4.883, 18.107], [7.847, 1.856, 24.315], [10.288, 1.854, 24.379], [0.031, 8.717, 18.933], [6.199, 5.295, 15.205], [7.85, 5.356, 24.328], [6.56, 8.824, 20.706], [6.47, 1.855, 22.85], [7.881, 3.612, 22.367], [7.85, 10.375, 20.311], [0.11, 7.106, 22.566], [10.292, 5.352, 24.381], [8.902, 2.751, 18.654], [1.224, 1.854, 22.858], [9.139, 7.102, 23.953], [3.9, 0.954, 14.613], [1.844, 7.592, 18.386], [6.473, 8.855, 22.849], [1.684, 10.544, 18.518], [5.368, 8.554, 18.929], [1.367, 1.776, 20.6], [6.265, 1.424, 16.462], [2.632, 3.601, 22.376], [2.643, 7.27, 20.297], [5.355, 3.605, 22.562], [7.382, 3.688, 19.968], [5.074, 7.403, 16.938], [9.176, 8.318, 15.451], [0.861, 3.779, 18.672], [3.891, 4.628, 13.826], [10.691, 1.696, 16.754], [9.112, 8.66, 20.374], [4.063, 1.475, 19.97], [8.312, 10.666, 14.964], [9.055, 4.956, 20.123], [0.355, 6.548, 11.713], [7.627, 4.968, 17.958], [5.611, 3.806, 14.221], [8.85, 6.623, 16.143], [4.739, 8.289, 12.071], [9.881, 4.107, 16.199], [3.283, 1.736, 17.381], [5.721, 10.085, 15.154], [9.883, 2.149, 14.316], [2.051, 5.022, 14.106], [2.664, 10.213, 13.999], [8.369, 11.399, 17.119], [3.316, 4.784, 17.842], [2.959, 3.73, 19.773]]}, "notes_on_the_results": {"known_limit": "Where our DFT code holds a lanthanide's 4f shell in the core, it uses pslibrary's PAW files with an added f projector. That projector was set by agreement with VASP, so a repeat in VASP isn't wholly independent. "}, "run_times": ["melt and quench of 2 cells with the learned potential PET-MAD, 64 runs (166 atoms): 2,149 to 7,914 s each on 4 vCPUs (AMD EPYC, Intel Xeon).", "r²SCAN relaxation in our DFT code, 128 runs (166 atoms): 129 to 959 s each on 16 vCPUs (AMD EPYC, Intel Xeon).", "HSE06 single point in our DFT code, 4 runs (166 atoms): 522 to 1,186 s each on 16 vCPUs (AMD EPYC, Intel Xeon)."]}